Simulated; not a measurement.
{"formula": "TaCoNi4", "space_group": "F-43m", "property": "magnetocrystalline anisotropy and orbital moments", "method": {"name": "r²SCAN with spin–orbit coupling, by second variation with a local stand-in for r²SCAN's exchange–correlation kernel in the spins' response", "program": "dft", "known_error": "We haven't tested its orbital moments against measurements."}, "notes": ["Orbital moments are means over a site's atoms, within atomic spheres, in second variation, and positive where parallel to the atom's spin.", "The finest k-mesh has 512 points, with 51 empty bands and a smearing of 0.1 eV.", "The remaining notes are on the crystal's structure and ground state.", "r²SCAN puts the magnetic metals Cr, Fe and Co too low in energy beside many of their compounds, so one that has been made can seem unstable, most of all where that element is among its competing phases.", "r²SCAN can give a metal moments that are too large, or that the real one lacks, and can choose the wrong order."], "structure": {"cell": {"a": 6.546}, "sites": [["Ta", "4a", 0, 0, 0], ["Co", "4c", 0.25, 0.25, 0.25], ["Ni", "16e", 0.6242, 0.6242, 0.6242]], "relaxed_in": "r²SCAN", "starting_structure": "a calculated one from the Alexandria database"}, "values": {"anisotropy_constant_MJ_per_m3": null, "spin_magnetisation_T": 0.36, "orbital_moments_μB": {"spins along a": {"Ta": -0.009, "Co": 0.077, "Ni": 0.009}}}, "ground_state": {"method": "r²SCAN", "program": "dft", "energy_above_hull_meV_per_atom": 59, "magnetic_order": "ferromagnetic"}, "notes_on_the_results": {"notes": ["Spin–orbit coupling is added to the collinear state by second variation. In r²SCAN the spin moments within atomic spheres are Ta −0.17, Co 1.78, Ni 0.21 μB.", "The crystal and its order are cubic, so to second order in the coupling no direction is favoured. The fourth-order constant that is left isn't calculated. In a metal it is usually some hundredths of a MJ/m³, but can be much more where an atom has a large orbital moment."]}, "run_times": {"this_property": ["r²SCAN single point with force-theorem magnetic anisotropy (6 atoms, 8×8×8 k-mesh, spin-polarised): 56 s on 4 vCPUs (Intel Xeon)."]}}